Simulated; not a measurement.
{"material": "amorphous Si₆₀N₄₀ at 2.467 g/cm³", "nominal_atomic_percent": {"N": 40.0, "Si": 60.0}, "how_its_cells_were_made": "Learned potentials (NEPs) cooled 6 melts of about 100 atoms (starting temperature 3400 to 3800 K) at 6.2 to 25 K/ps, at the stated density. Of several coolings of each, the amorphous one of lowest energy was annealed by the learned potential PET-MAD. The amorphous ones were 6 from NEP89. VASP, in r²SCAN+rVV10 without spin, then relaxed each glass's atoms at 0 K. Springs hindered gas molecules from forming while it was hot. The density is an input. So fast a quench leaves far more dangling bonds than a real film has, and the composition may really crystallise or unmix.", "cell": "Number 4 of 6. One cell's values scatter about the glass's.", "atoms_in_the_cell": {"N": 40, "Si": 60}, "structure": {"method": "A learned potential's quench, last relaxed in r²SCAN+rVV10 by our DFT code.", "cubic_cell_side_angstrom": 11.476, "positions_angstrom": {"N": [[2.09, 11.15, 9.85], [3.43, 6.94, 6.33], [2.34, 9.12, 5.23], [3.91, 3.17, 6.43], [1.5, 11.23, 6.97], [1.77, 4.74, 1.33], [10.58, 3.12, 4.3], [6.55, 11.0, 8.61], [1.5, 2.09, 5.51], [6.92, 8.55, 10.19], [1.69, 4.49, 4.24], [10.22, 0.66, 2.79], [10.58, 0.73, 5.61], [2.02, 2.22, 8.44], [5.48, 8.28, 7.8], [4.28, 9.35, 10.25], [8.72, 5.49, 4.58], [3.63, 11.33, 0.84], [6.2, 6.68, 5.35], [2.47, 8.83, 8.17], [3.67, 2.42, 2.0], [2.36, 7.03, 3.25], [2.06, 2.2, 11.3], [5.12, 6.53, 10.09], [10.73, 5.73, 0.34], [7.87, 1.09, 6.6], [4.47, 8.66, 1.52], [11.12, 5.54, 3.04], [6.35, 10.68, 0.18], [6.27, 3.75, 5.63], [4.25, 10.63, 6.65], [1.31, 4.69, 9.97], [1.38, 4.51, 7.05], [5.22, 5.39, 7.69], [3.79, 11.24, 3.78], [5.95, 2.64, 8.34], [1.09, 11.26, 3.94], [3.94, 3.94, 9.77], [1.07, 2.23, 2.57], [0.79, 11.36, 0.95]], "Si": [[0.89, 5.49, 8.43], [7.93, 4.44, 1.07], [4.79, 0.07, 5.2], [4.72, 10.01, 0.35], [5.76, 9.98, 7.32], [9.69, 10.21, 10.04], [7.46, 7.45, 11.46], [11.14, 9.97, 0.55], [10.42, 0.67, 8.92], [6.4, 1.38, 2.82], [2.65, 9.91, 6.79], [4.97, 3.25, 2.79], [8.77, 2.27, 9.48], [6.58, 5.53, 10.43], [6.67, 7.93, 4.14], [5.39, 3.8, 7.14], [7.48, 0.19, 1.12], [1.32, 0.59, 8.53], [10.02, 8.61, 8.23], [7.47, 2.34, 11.45], [6.16, 5.22, 2.44], [10.34, 4.84, 4.52], [1.41, 5.54, 2.88], [2.31, 7.37, 5.04], [5.85, 7.62, 1.96], [0.88, 2.97, 4.14], [1.39, 8.18, 0.11], [7.57, 0.86, 4.84], [9.31, 6.03, 10.84], [2.16, 0.42, 11.44], [5.15, 6.86, 6.72], [4.88, 2.69, 5.05], [10.09, 8.92, 4.07], [2.56, 7.07, 7.9], [2.75, 8.41, 2.12], [7.22, 10.26, 10.13], [2.34, 3.21, 9.88], [8.51, 4.68, 9.05], [9.46, 0.22, 6.83], [0.97, 5.61, 11.46], [0.44, 0.61, 2.5], [8.76, 7.03, 3.53], [7.09, 1.25, 8.16], [9.48, 10.57, 2.32], [2.13, 2.98, 1.41], [5.38, 8.15, 9.55], [6.98, 10.04, 5.27], [10.12, 6.29, 8.52], [9.18, 9.43, 6.26], [4.17, 0.72, 2.3], [9.79, 1.53, 4.26], [6.94, 5.15, 4.74], [4.13, 5.58, 9.07], [5.64, 3.3, 9.97], [2.4, 10.14, 3.79], [0.92, 5.41, 5.6], [9.88, 5.68, 1.86], [2.23, 2.97, 6.84], [2.59, 9.44, 9.81], [0.8, 0.5, 5.54]]}}, "density": {"method": "It's an input.", "g_per_cm3": 2.47}, "pressure": {"method": "The static pressure at that density, in r²SCAN+rVV10 by our DFT code.", "known_error": "It was within 1.5 GPa of VASP's in 19 films. It depends on the quench, and isn't a prediction of a deposited film's stress.", "gpa": -7.3}, "thermal_conductivity": {"method": "Calculated by the harmonic theory of Allen and Feldman, in r²SCAN+rVV10 without spin, by our plane-wave PAW DFT code. That relaxed the cell's atoms again at its volume, to 0.003 eV/Å, and found its force constants by perturbation theory, at 500 eV and the k-point (¼, ¼, ¼). They were interpolated to 4×4×4 wavevectors. The long-ranged forces of the Born charges are left out in this cell, where the filled and empty levels at that k-point, which may be a defect's, lie within 0.5 eV, and the levels there are smeared by 0.05 eV. A mode's diffusivity sums its couplings to the others by the heat flux, and we gave that sum's delta function a Gaussian's standard deviation of 1.4 meV, which is four spacings of the lower half of the modes. The modes have Bose–Einstein statistics, and the structure is frozen at every temperature. Anharmonicity, the long free paths of sound waves, any electrons' heat and a film's interfaces are left out.", "known_error": "It failed its check, and can read far too low. For 17 films of silicon nitride, silicon and carbon at room temperature, it gave a median 0.7 of the measured value, and 0.4 to 1.0 for eight in ten. It told them apart no better than one constant does. Hydrogenated silicon came out at a third of the measured value, and a bulk diamond-like carbon at under a tenth. Three carbon films read 0.8 to 1.5 at room temperature, and 0.4 to 0.9 at 100 K.", "cautions": ["Some of these results are doubtful; see the notes after them."], "at_300_k_w_per_m_k": 0.958, "along_x_y_and_z_at_300_k_w_per_m_k": [0.767, 1.03, 1.08], "by_temperature_w_per_m_k": {"100 K": 0.442, "150 K": 0.655, "200 K": 0.798, "250 K": 0.893, "300 K": 0.958, "400 K": 1.04, "500 K": 1.08, "600 K": 1.11}, "notes_on_the_results": {"cautions": ["In this cell, halving or doubling the Gaussian changes the value at 100 K by 16%."]}}, "run_times": ["r²SCAN+rVV10 relaxation, perturbation theory and Allen–Feldman sums in our DFT code (100 atoms): 602 s on 16 vCPUs (AMD EPYC)."]}